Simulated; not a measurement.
{"formula": "WNi4Pt5", "space_group": "P4/mmm", "property": "Bader charges", "method": {"name": "r²SCAN, with Bader's analysis of the density", "program": "our DFT code", "known_error": "In our tests on over 100 crystals, our DFT code's and VASP's mean charges of an element differed by 0.01 e in the median, and by about 0.3 e at most, in perchlorates, where our DFT code's match a calculation with all the electrons."}, "notes": ["Sites are numbered by element in the order of the structure's list, and are given only where an element's atoms differ by 0.05 e or more.", "A Bader charge is not an oxidation state: in a salt it's usually smaller, and in an alloy it also counts how the atoms share the space.", "Our own script averages the atoms' charges, and gives any maximum of the density on a bond between two like atoms of a non-metal or metalloid to those atoms.", "Electrons between the atoms, as in an electride, count as an atom's unless the density has a maximum there.", "The values leave out spin–orbit coupling.", "The remaining notes are on the crystal's structure and ground state.", "r²SCAN can give a metal moments that are too large, or that the real one lacks, and can choose the wrong order."], "caution": "The crystal's structure or ground state is in some doubt; see the notes after the results.", "values": {"mean_charges_e": {"W": 0.98, "Ni": 0.4, "Pt": -0.52}, "charges_of_unlike_sites_e": {"Ni1": 0.36, "Ni2": 0.44, "Pt1": -0.44, "Pt2": -0.65, "Pt3": -0.42}, "mean_basin_volumes_Å3": {"W": 12.9, "Ni": 10.1, "Pt": 16.5}}, "structure": {"cell": {"a": 2.727, "c": 18.241}, "sites": [["W", "1a", 0, 0, 0], ["Ni", "2g", 0, 0, 0.2101], ["Ni", "2g", 0, 0, 0.4026], ["Pt", "1d", 0.5, 0.5, 0.5], ["Pt", "2h", 0.5, 0.5, 0.1076], ["Pt", "2h", 0.5, 0.5, 0.306]], "relaxed_in": "r²SCAN", "starting_structure": "a calculated one from the Alexandria database"}, "ground_state": {"method": "r²SCAN", "program": "our DFT code", "energy_above_hull_meV_per_atom": 48, "magnetic_order": "antiferromagnetic", "kind_of_order_is_decided_in_this_method": false}, "notes_on_the_results": {"notes": ["The remaining notes are on the crystal's structure and ground state.", "The magnetic order is undecided, since the lowest states are too close to rank with confidence."]}, "run_times": {"this_property": ["Our DFT code, r²SCAN single point with Bader charges (20 atoms, 338 k-points, spin-polarised): 75 s on 16 vCPUs (AMD EPYC)."]}}